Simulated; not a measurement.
{"formula": "SrLaMg10", "space_group": "Pmmm", "property": "electric field gradients and quadrupole couplings", "method": {"name": "r²SCAN", "program": "dft", "known_error": "In our tests on 74 crystals, 83 quadrupole couplings of various elements lay typically 10% from the measured ones, and within 25% four times in five, though small ones can be far off."}, "notes": ["The gradients are for atoms at rest. Vzz is the tensor's principal value of largest size. A coupling is the size of eQVzz/h, for the isotope's tabulated quadrupole moment Q (Stone, IAEA, INDC(NDS)-0833, 2021). A site's number counts its element's sites in the structure's order."], "caution": "Some of these results are doubtful; see the notes after them.", "structure": {"cell": {"a": 4.981, "b": 6.132, "c": 10.634}, "sites": [["Sr", "1a", 0, 0, 0], ["La", "1g", 0, 0.5, 0.5], ["Mg", "1d", 0.5, 0, 0.5], ["Mg", "1f", 0.5, 0.5, 0], ["Mg", "2q", 0, 0, 0.3356], ["Mg", "2r", 0, 0.5, 0.1703], ["Mg", "4v", 0.5, 0.255, 0.2573]], "relaxed_in": "r²SCAN", "starting_structure": "a calculated one from the Alexandria database"}, "values": {"sites": {"Sr": {"Vzz_1e21_V_per_m2": 0.85, "asymmetry": 0.83, "isotope": "87Sr", "quadrupole_coupling_size_MHz": 6.25, "highest_NQR_line_MHz": 0.981}, "La": {"Vzz_1e21_V_per_m2": 1.24, "asymmetry": 0.06, "Vzz_axis": "along b", "isotope": "139La", "quadrupole_coupling_size_MHz": 6.17, "highest_NQR_line_MHz": 1.32}, "Mg1": {"Vzz_1e21_V_per_m2": -0.1, "asymmetry": 0.92, "isotope": "25Mg", "quadrupole_coupling_size_MHz": 0.477, "highest_NQR_line_MHz": 0.128}, "Mg2": {"Vzz_1e21_V_per_m2": 0.89, "asymmetry": 0.3, "isotope": "25Mg", "quadrupole_coupling_size_MHz": 4.27, "highest_NQR_line_MHz": 1.26}, "Mg3": {"Vzz_1e21_V_per_m2": -0.66, "asymmetry": 0.79, "isotope": "25Mg", "quadrupole_coupling_size_MHz": 3.18, "highest_NQR_line_MHz": 0.869}, "Mg4": {"Vzz_1e21_V_per_m2": -0.73, "asymmetry": 0.6, "isotope": "25Mg", "quadrupole_coupling_size_MHz": 3.54, "highest_NQR_line_MHz": 0.999}, "Mg5": {"Vzz_1e21_V_per_m2": 0.45, "asymmetry": 0.3, "isotope": "25Mg", "quadrupole_coupling_size_MHz": 2.15, "highest_NQR_line_MHz": 0.633}}}, "ground_state": {"method": "r²SCAN", "program": "dft", "energy_above_hull_meV_per_atom": 30, "magnetic_order": "none"}, "notes_on_the_results": {"notes": ["At La, a coarser mesh of k-points changes the gradient by 9%.", "At Sr, Mg1, Mg2, Mg3, Mg4 and Mg5, a coarser mesh of k-points may change the gradient by up to a quarter, or by 0.04 × 10²¹ V/m² where it is small.", "Where the asymmetry is near 1, Vzz's sign and axis say little."]}, "run_times": {"this_property": ["r²SCAN single point with electric field gradients, 2 runs (12 atoms): 8 s (280 k-points) and 14 s (594 k-points) on 16 vCPUs (AMD EPYC)."]}}